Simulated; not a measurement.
{"material": "Cmc2₁ Si₂N₂O(100) on P4₂/mnm MoO₂(100)", "what": "A dielectric film's permittivity, and the inverse capacitance of its ideal interface, calculated in r²SCAN+rVV10", "check_against_measurements": "The interface capacitance from this method failed its check against measurements, so it is only an ideal, abrupt interface's and shouldn't be taken for a real device's. On six measured capacitors it did worse than guessing, being about 60 m²/F too low for two of amorphous Al₂O₃, for which sapphire stood in, and from 7 too low to 9 too high for the others. The permittivities were far better than guessing, but also missed the bars that were set beforehand: the static one through a few crystals with soft modes, and the electronic one narrowly.", "cell": {"method": "Both lattices are from r²SCAN+rVV10 in VASP, and the electrode is strained to fit the film. This is the pair's smallest fit, whose faces needn't be those that would grow. The learned potential PET-MAD, with D3's dispersion, relaxed 32 placings and chose the endings and how the two lie. r²SCAN+rVV10 in our DFT code then relaxed the stack to 0.01 eV/Å, within any symmetry that it nearly had, and with the electrode's last 3 Å held where that potential left it. The DFT runs have no spin. It wasn't searched for unstable modes, and nothing tests whether the two would react.", "film": {"bulk_lattice_lengths_A": [8.874, 5.489, 4.849], "atoms": 50, "thickness_between_outer_atoms_A": 22.2, "plane_at_the_interface_before_relaxing": "1 O"}, "electrode": {"bulk_lattice_lengths_A": [4.912, 4.912, 2.706], "atoms": 30, "thickness_between_outer_atoms_A": 12.3, "plane_at_the_interface_before_relaxing": "2 O", "strain_in_the_plane": "+1.4% and −1.3%"}, "shortest_distance_across": "1.67 Å, from the electrode's O to the film's Si"}, "with_frozen_ions": {"method": "r²SCAN+rVV10, with electrons and then holes drawn in by a charged sheet over the film. The ions are frozen.", "program": "our DFT code", "no_value": "The gate changed the filling of the film's own levels by more than our limit, which is 2% of the added carriers, with both electrons and holes. That says nothing of a real stack's leakage, since this functional's gaps are too narrow and the levels may belong to the film's cut faces."}, "bulk_crystal": {"method": "The dielectric response of the film's bulk crystal in r²SCAN+rVV10, along the film's normal, at 0 K and in a fixed cell", "program": "our DFT code", "known_error": "Against measurements, the electronic value was 5% too high on average (41 crystals). The static one was a median of 5% off (43), but up to 60% too high where a mode is soft, and over three times too high in rutile.", "pressure_at_this_lattice_GPa": -0.4, "static_permittivity": 5.38, "electronic_permittivity": 3.03}, "structure": {"about": "As relaxed above. The first 50 atoms are the film's.", "cell_in_the_plane_A": [[4.849, 0.0], [0.0, 5.489]], "symbols": "O Si Si N N N N Si Si O O Si Si N N N N Si Si O O Si Si N N N N Si Si O O Si Si N N N N Si Si O O Si Si N N N N Si Si O O Mo O O Mo O O Mo O O Mo O O Mo O O Mo O O Mo O O Mo O O Mo O O Mo O", "positions_A": "0.33 1.72 40.64; 0.06 2.05 39.18; 2.40 3.67 38.66; 3.22 2.25 38.61; 0.76 3.63 38.61; 0.75 0.91 37.98; 3.21 5.02 38.12; 2.42 1.03 37.70; 0.03 4.89 37.70; 0.22 4.46 36.14; 2.74 1.30 36.13; 4.85 4.81 34.57; 2.43 0.98 34.57; 3.17 4.96 34.20; 0.75 0.84 34.22; 0.75 3.58 33.63; 3.18 2.21 33.62; 2.43 3.73 33.26; 4.85 2.07 33.27; 0.27 1.71 31.70; 2.69 4.07 31.70; 4.85 2.06 30.14; 2.43 3.72 30.13; 3.18 2.21 29.78; 0.75 3.58 29.78; 0.75 0.83 29.19; 3.18 4.95 29.19; 2.43 0.98 28.83; 4.85 4.81 28.83; 0.27 4.46 27.27; 2.70 1.32 27.26; 4.86 4.81 25.70; 2.44 0.97 25.69; 3.19 4.95 25.33; 0.76 0.83 25.34; 0.77 3.58 24.77; 3.19 2.20 24.76; 2.44 3.71 24.39; 4.87 2.07 24.40; 0.31 1.77 22.83; 2.67 4.03 22.82; 0.07 2.02 21.24; 2.48 3.66 21.25; 3.25 2.15 20.90; 0.83 3.51 20.79; 0.85 0.74 20.42; 3.26 4.88 20.35; 2.49 0.90 19.98; 0.07 4.79 19.93; 2.74 1.11 18.40; 4.06 1.96 6.00; 4.25 0.59 7.32; 0.56 1.96 8.17; 2.91 0.59 8.59; 1.86 2.11 9.78; 0.83 0.59 10.66; 3.25 2.04 11.16; 4.28 0.50 12.09; 0.37 1.99 13.14; 2.91 0.63 13.47; 1.81 1.90 14.54; 0.74 0.72 15.77; 3.21 2.13 15.84; 4.18 0.99 17.13; 0.33 2.28 18.18; 4.06 4.71 6.00; 4.25 3.33 7.32; 0.56 4.71 8.17; 2.91 3.33 8.59; 1.83 4.56 9.70; 0.72 3.37 10.81; 3.17 4.72 11.05; 4.22 3.53 12.24; 0.49 4.81 13.29; 2.80 3.47 13.62; 1.86 4.98 14.67; 0.84 3.41 15.57; 3.21 4.87 16.18; 4.37 3.36 16.89; 0.12 4.84 18.26"}, "run_times": ["structure search with the learned potential PET-MAD and D3 (80 atoms): 142 s on 16 vCPUs (AMD EPYC).", "r²SCAN+rVV10 relaxation of the stack in our DFT code (80 atoms): 344 s on 16 vCPUs (AMD EPYC).", "r²SCAN+rVV10 gating of the stack with frozen ions in our DFT code, 2 runs (80 atoms): 298 to 301 s each on 16 vCPUs (AMD EPYC).", "r²SCAN+rVV10 dielectric response of the bulk crystal in our DFT code (10 atoms): 39 s on 16 vCPUs (AMD EPYC)."]}